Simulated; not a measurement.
{"formula": "BaBiAs2", "space_group": "C2/m", "property": "optical response and colour of a metal", "method": {"name": "r²SCAN+rVV10", "program": "dft", "known_error": "In our tests on 21 metals, its reflectance near 633 nm missed the measured one by 4 percentage points in the median, but by 19 to 28 in copper, TiN and AuAl₂, and in an earlier test by 38 in VN."}, "notes": ["The spectrum is that of independent particles, without local fields or spin–orbit coupling. The free electrons' damping isn't calculated, but taken as 0.1 eV. The transitions between bands are smeared by 0.1 eV, and their lifetimes, which would smooth peaks and dips, are left out.", "A reflectance is a flat surface's at normal incidence, and the colour is that of its mirror reflection in daylight. They and ε are means over polarisations. The film is free-standing and has that mean ε, and the sunlight is AM1.5G. The sphere is far smaller than the wavelength, and a value for a range is a mean over photon energy.", "The lowest plasmon is taken as the first energy at which ε₁ rises through zero with an ε₂ under 2, or under 5 if that zero is sharp. The strongest peak of energy loss can lie far higher. Over 8 eV ε₁ often grazes zero, so the plasmon can be many eV wide, and another zero could have counted. Its energy hasn't been tested against measurement."], "structure": {"cell": {"a": 10.318, "b": 8.062, "c": 6.327, "beta": 111.97}, "sites": [["Ba", "4i", 0.1497, 0, 0.3146], ["Bi", "4i", 0.4911, 0, 0.7602], ["As", "8j", 0.1559, 0.2221, 0.8153]], "relaxed_in": "r²SCAN+rVV10", "starting_structure": "a calculated one, made by putting other elements into a structure from the Materials Project or the Crystallography Open Database and relaxing it with the learned potential PET-OMat"}, "values": {"unscreened_plasma_energy_of_free_electrons_eV": 1.5, "least_unscreened_plasma_energy_over_polarisations_eV": 0.88, "polarisation_of_plasmon_and_onset": "in the direction in which the crystal conducts best", "lowest_plasmon_eV": 12.21, "interband_onset_eV": null, "reflectance_percent": {"450 nm": 43, "550 nm": 46, "633 nm": 45, "650 nm": 44}, "permittivity_at_633_nm": {"ε1": 12, "ε2": 16}, "interband_ε2": {"0.5 eV": 5.2, "0.75 eV": 7.2, "1 eV": 8.4, "1.25 eV": 12, "1.5 eV": 14, "2 eV": 16, "3 eV": 15, "5 eV": 8.3}, "colour_CIELAB": {"L*": 73, "a*": -1, "b*": 2, "C*": 2}, "sunlight_absorbed_by_an_opaque_piece_percent": 56, "daylight_through_a_10_nm_film_percent": 28, "width_of_hyperbolic_range_eV": 0.0, "absorption_of_a_small_sphere_in_water_um2_per_um3": {"400 to 700 nm": 12, "700 to 1350 nm": 3.1}, "mean_interband_ε2_from_800_to_2500_nm": 9.6}, "ground_state": {"method": "r²SCAN+rVV10", "program": "dft", "energy_above_hull_meV_per_atom": 29, "magnetic_order": "none"}, "notes_on_the_results": {"notes": ["The free electrons' plasma energy is 1.50 eV (2.1 along b, 1.3 at 11° from a and 0.9 at 33° from c). The plasmon is given for light polarised in the direction in which the crystal conducts best. That polarisation's ε₁ first rises through zero at 0.42 eV, but with an ε₂ of 9.4 that is too damped to count as a plasmon. The lowest zero that is sharp, or has little loss, is the plasmon at 12.21 eV.", "Up to 8 eV, the mean ε₂ of the transitions between bands has a local peak of 16 at 2.1 eV. For light polarised in the direction in which the crystal conducts best, the ε₂ of the transitions between bands is already over 1 at 0.3 eV, the lowest energy that is looked at, so no onset is given. A clear window, in which it stays under 1 just above the plasmon, is looked for only where the plasmon lies under 5 eV.", "At 633 nm, depending on the polarisation, the reflectance runs from 40 to 49%, a contrast of 9 points.", "The absorption of a small sphere of it in water has no strong, clear peak between 0.5 and 5 eV, but rises to 59 μm² per μm³ by 5 eV. The sphere's plasmon needs ε₁ near −3.5 and a small ε₂.", "From 3.10 eV to 5.17 eV, ε₁ is negative for one polarisation and positive for another, and that is the widest of several such stretches. But to count as hyperbolic it has to be larger in size than ε₂ in both, and no such range is 0.05 eV wide. Within that stretch it comes nearest at 3.48 eV, where ε is −2.4 + 12i along b and 6.5 + 14i at 45° from c."]}, "run_times": {"this_property": ["r²SCAN+rVV10 single point with independent-particle optics (8 atoms, 294 k-points, 132 bands, k·p interpolation between the k-points): 43 s on 16 vCPUs (AMD EPYC)."]}}